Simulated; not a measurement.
{"title": "NH₃(g) → NH₂* + H*, at two bonded surface atoms (bare Ga and bare N) on GaN(10-10), strained by +3.0% in its plane", "sort": "dissociative adsorption", "process": "epitaxy on GaN from the vapour, or its doping, pretreatment or contamination", "equation": "NH₃(g) → NH₂* + H*", "surface": "GaN(10-10), strained by +3.0% in its plane: the unreconstructed m-plane. It is clean. The site is two bonded surface atoms (Ga and N), which are bare. In the equation, * marks a group on the surface.", "molecules": ["ammonia"], "series": [{"series": "dissociative adsorption, as the strain changes (reaction: NH₃(g) → NH₂* + H*; crystal: GaN; face: (10-10); cover of the other sites: none; at two bonded surface atoms (bare Ga and bare N))", "what_changes": "the strain", "here": "strained by +3.0% in its plane"}, {"series": "dissociative adsorption, as the reaction changes (crystal: GaN; face: (10-10); cover of the other sites: none; strain: strained by +3.0% in its plane; at two bonded surface atoms (bare Ga and bare N))", "what_changes": "the reaction", "here": "NH₃(g) → NH₂* + H*"}], "method": {"slab": "The slab has 6 atomic layers, and was built, before its strain, at the bulk's r²SCAN+rVV10 lattice constants. Its lowest two layers are held, as is the underside's ending of H. The top's reconstruction and cover were chosen, and weren't tested against others. For this record DFT relaxed all but the 48 held atoms of the slab's 112 (Ga₄₈N₄₈H₁₆), in a periodic cell of 13.09 by 10.66 Å at 90° (1.40 nm²) that is 22.5 Å high.", "dft": "Plane-wave PAW DFT in our DFT code, with a cutoff of 510 eV (around which the plane waves fade out), a 2×2 mesh of k-points shifted from Γ by 0.5 and 0.5 of a step, Gaussian smearing of 0.02 eV and a dipole correction. Each gas is one molecule in a box, at the same cutoff. Structures were converged on r²SCAN+rVV10's own forces, to 0.03 eV/Å unless a doubt says otherwise, by our optimiser, in which a learned potential only chooses the next point. Each energy is then a single point with a search for lower electronic states, magnetic ones included. The values in HSE06-D3(BJ), rev-vdW-DF2, RPBE and ωB97M-V are such single points on r²SCAN+rVV10's structures, and not those methods' own minima or saddles. RPBE has no dispersion term, so can put a state that dispersion binds, as it does a large adsorbed molecule, far too high.", "search": "Paths were searched with the potential PET-MAD (PET-MAD-S 1.6, learned from r²SCAN without spin), with D3(BJ) added. From 2 choices of reacting atoms it relaxed 100 poses with the bonds half made, tried to climb from 11 of them to saddles, and drove the bonds from 10 other starts, and found 15 paths, repeats included. The choices were of these sorts: NH₂ goes to the Ga atom and H to the N atom; NH₂ goes to the N atom and H to the Ga atom. 2 of the lowest paths were then tried in DFT. The record gives one that runs downhill from the gas if there is one, and otherwise the lowest, preferring those without side reactions. Each saddle has a negative curvature in DFT, and was followed down on both sides. A lower path, or another reaction altogether, may exist. Any barrier between the gas and the path's start wasn't searched for in DFT.", "zero_point_terms": "They are harmonic, from the vibrations of 10 atoms at and around the reacting bonds, with all the others held. Each is for r²SCAN+rVV10's own states, and needn't suit a method whose value is between others.", "warnings": "The optimiser's points go through the program's interface for dynamics, which can warn of a trajectory's energy whenever the search jumps to an unrelated structure. A real change of electronic state at a given structure shows against its single point, and is then listed as a doubt."}, "known_errors": ["This sort of step missed our check against measurements. Against 3 measured activation energies of hydrides' and HCl's sticking on Si(001) and Ge(001), with zero-point terms added and the lowest of our mechanisms for each, r²SCAN+rVV10 was off by 0.33 eV on average (98% of their mean size), and too low in each. On the same structures the error was 0.26 eV (77%) in HSE06-D3(BJ), 0.21 eV (62%) in rev-vdW-DF2, 0.19 eV (57%) in RPBE. An apparent activation energy of sticking is only a rough measure of the saddle's energy from the gas.", "In 94 random steps of this kind, a second search with two to four times the tries found a path more than 0.1 eV lower, or one with no barrier, in 6, where barriers averaged 1.0 eV. Six slower ones hadn't ended, and neither search can find a mechanism that wasn't among its routes.", "On our structures, mostly of non-metals, VASP's single points repeated 133 of r²SCAN+rVV10's barriers to 0.008 eV on average (1% of their mean size), and 159 reaction energies to 0.012 eV (1%). A finer k-mesh moved such values by under 0.01 eV on average (under 1%), and by 0.17 eV at most.", "Energies are electronic ones, extrapolated to no smearing, with no zero-point, thermal or entropy terms and no spin–orbit coupling. They hold for this slab and coverage, and the slab's size wasn't varied for this case."], "reacting_bonds": {"site_and_mechanism": "NH₂ goes to the Ga atom and H to the N atom", "bonds_to_form": ["N113–Ga2", "H114–N6"], "bonds_to_break": ["N113–H114"]}, "outcome": "One saddle was found on the path.", "values": [{"quantity": "barrier", "definition": "The energy of the saddle less that of the adsorbed complex. The path itself starts 0.13 eV above the latter, and no barrier between those two was calculated.", "eV": {"r²SCAN+rVV10": 0.77, "HSE06-D3(BJ)": 0.75, "rev-vdW-DF2": 0.75, "RPBE": 0.73, "ωB97M-V": 0.85}, "agreement": "The slab's 4 methods with dispersion span 0.10 eV, or 13% of r²SCAN+rVV10's value.", "zero_point_term_to_add_eV": {"r²SCAN+rVV10": -0.15}}, {"quantity": "saddle's energy from the gas", "definition": "The energy of the saddle less that of the reactants apart. It's negative where the saddle lies below the gas's level.", "eV": {"r²SCAN+rVV10": -0.8, "HSE06-D3(BJ)": -0.79, "rev-vdW-DF2": -0.67, "RPBE": -0.24, "ωB97M-V": -0.67}, "agreement": "The slab's 4 methods with dispersion agree on the sign, and span 0.13 eV, or 16% of r²SCAN+rVV10's value. RPBE, without dispersion, has the same sign as r²SCAN+rVV10.", "zero_point_term_to_add_eV": {"r²SCAN+rVV10": -0.02}}, {"quantity": "reverse barrier", "definition": "The energy of the saddle less that of the path's end.", "eV": {"r²SCAN+rVV10": 1.14, "HSE06-D3(BJ)": 1.18, "rev-vdW-DF2": 1.06, "RPBE": 1.12, "ωB97M-V": 1.31}, "agreement": "The slab's 4 methods with dispersion span 0.25 eV, or 22% of r²SCAN+rVV10's value.", "zero_point_term_to_add_eV": {"r²SCAN+rVV10": -0.09}}, {"quantity": "adsorption energy", "definition": "The energy of the adsorbed complex less that of the reactants apart. It's negative where the gas binds, before it reacts. Only places near the reacting sites were searched.", "eV": {"r²SCAN+rVV10": -1.57, "HSE06-D3(BJ)": -1.54, "rev-vdW-DF2": -1.42, "RPBE": -0.97, "ωB97M-V": -1.52}, "agreement": "The slab's 4 methods with dispersion agree on the sign, and span 0.15 eV, or 10% of r²SCAN+rVV10's value. RPBE, without dispersion, has the same sign as r²SCAN+rVV10.", "zero_point_term_to_add_eV": {"r²SCAN+rVV10": 0.13}}, {"quantity": "reaction energy", "definition": "The energy of the path's end less that of the reactants apart. It's negative where the step releases energy. The product is the minimum in which this path ends, and may not be the lowest.", "eV": {"r²SCAN+rVV10": -1.94, "HSE06-D3(BJ)": -1.97, "rev-vdW-DF2": -1.73, "RPBE": -1.36, "ωB97M-V": -1.98}, "agreement": "The slab's 4 methods with dispersion agree on the sign, and span 0.25 eV, or 13% of r²SCAN+rVV10's value. RPBE, without dispersion, has the same sign as r²SCAN+rVV10.", "zero_point_term_to_add_eV": {"r²SCAN+rVV10": 0.07}}, {"quantity": "reaction energy to the lowest product found", "definition": "The same equation's energy, to the lowest product of a separate search over sites and conformers, which a learned potential proposed and DFT relaxed. No path to that product was calculated. This case's series take this value. Its route or site, before it relaxed: NH₂ goes to the Ga atom and H to the N atom. In it Ga2 is bonded to N113, N22, N23 and N6; N6 is bonded to H114, Ga27, Ga26 and Ga2; N113 is bonded to H115, H116 and Ga2; H114 is bonded to N6.", "eV": {"r²SCAN+rVV10": -2.02, "HSE06-D3(BJ)": -2.04, "rev-vdW-DF2": -1.82, "RPBE": -1.44, "ωB97M-V": -2.07}, "agreement": "The slab's 4 methods with dispersion agree on the sign, and span 0.25 eV, or 12% of r²SCAN+rVV10's value. RPBE, without dispersion, has the same sign as r²SCAN+rVV10."}], "rate_constants": {"about": "log₁₀ of rates in s⁻¹ over one saddle at one site, by harmonic transition-state theory. Each takes its method's energies, and r²SCAN+rVV10's quantum vibrations of the atoms that the zero-point terms cover, with those under 50 cm⁻¹ raised to that. The spread is that of the methods with dispersion. It isn't the whole error, since tunnelling, other paths, anharmonic motion and the other atoms' entropy are left out. None is given where a barrier is too low for the theory, or from a molecule that the method binds by under 3kT. They haven't been checked against measurements, and aren't rates of growth or etching.", "tables": [{"of": "From the adsorbed complex over the saddle. The molecule can desorb instead, so this doesn't rank gases by how readily they react.", "rates": [{"celsius": 700, "log10_per_second": {"r²SCAN+rVV10": 9.8, "HSE06-D3(BJ)": 9.8, "rev-vdW-DF2": 9.9, "RPBE": 10.0, "ωB97M-V": 9.3}, "spread_in_decades": 0.6}, {"celsius": 900, "log10_per_second": {"r²SCAN+rVV10": 10.4, "HSE06-D3(BJ)": 10.4, "rev-vdW-DF2": 10.4, "RPBE": 10.5, "ωB97M-V": 10.0}, "spread_in_decades": 0.4}, {"celsius": 1100, "log10_per_second": {"r²SCAN+rVV10": 10.8, "HSE06-D3(BJ)": 10.8, "rev-vdW-DF2": 10.9, "RPBE": 10.9, "ωB97M-V": 10.5}, "spread_in_decades": 0.4}]}, {"of": "Backwards from the path's end over the saddle.", "rates": [{"celsius": 700, "log10_per_second": {"r²SCAN+rVV10": 6.7, "HSE06-D3(BJ)": 6.5, "rev-vdW-DF2": 7.1, "RPBE": 6.8, "ωB97M-V": 5.8}, "spread_in_decades": 1.3}, {"celsius": 900, "log10_per_second": {"r²SCAN+rVV10": 7.7, "HSE06-D3(BJ)": 7.5, "rev-vdW-DF2": 8.0, "RPBE": 7.7, "ωB97M-V": 6.9}, "spread_in_decades": 1.1}, {"celsius": 1100, "log10_per_second": {"r²SCAN+rVV10": 8.3, "HSE06-D3(BJ)": 8.2, "rev-vdW-DF2": 8.6, "RPBE": 8.4, "ωB97M-V": 7.7}, "spread_in_decades": 0.9}]}]}, "states": {"about": "All of these are r²SCAN+rVV10's, unless a key names another method. An atom's number is its place in the cell, and a bonded neighbour is any atom within about 1.3 times the sum of the covalent radii, which at a saddle can be a mere contact. Energies count from the surface before the step, with any arriving gas far away. An imaginary wavenumber is from DFT's curvature along a direction that the optimiser's model gave, so its size is a lower limit. Stiff vibrations are the harmonic ones above 1300 cm⁻¹, of the atoms around the reacting bonds alone. A slab's gap and edges are those of the whole thin slab at its k-points, surface states and underside included, so they aren't the material's own. Those points omit Γ, so they can overstate even the slab's gap, and serve only to compare states. Where a molecule has no bound empty level, its LUMO is a state of its box. The dipole is the whole cell's, and is positive where its positive end is on top.", "in_order": [{"state": "the surface before the step", "is": "a minimum", "bonded_neighbours_Å": {"Ga2": "N6 1.82, N22 1.93, N23 1.93", "N6": "Ga2 1.82, Ga26 1.90, Ga27 1.90"}, "bader_charges_e": {"Ga2": 1.54, "N6": -1.59}, "gap_eV": {"r²SCAN+rVV10": 2.35, "HSE06-D3(BJ)": 3.17}, "band_edges_from_the_vacuum_eV": {"r²SCAN+rVV10": {"highest_filled": -5.71, "lowest_empty": -3.36}, "HSE06-D3(BJ)": {"highest_filled": -6.1, "lowest_empty": -2.93}}, "dipole_e_Å": 0.19}, {"state": "the arriving gas", "is": "a molecule of NH₃", "lengths_Å": {"N113–H114": 1.01}, "stiff_vibrations_per_cm": [1670, 1671, 3473, 3592, 3595], "bonded_neighbours_Å": {"N113": "H114 1.01, H115 1.01, H116 1.01", "H114": "N113 1.01"}, "bader_charges_e": {"N113": -1.05, "H114": 0.35}, "homo_lumo_gap_eV": {"r²SCAN+rVV10": 6.23, "HSE06-D3(BJ)": 6.76}}, {"state": "the adsorbed complex", "is": "a minimum off the path, the lowest that was found with the gas whole, which may lie at another site", "energy_eV": -1.57, "lengths_Å": {"N113–H114": 1.01, "N113–Ga2": 2.06, "H115–N14": 1.97}, "stiff_vibrations_per_cm": [1629, 1666, 2996, 3497, 3569], "bonded_neighbours_Å": {"Ga2": "N6 1.86, N22 1.98, N23 1.98, N113 2.06", "N14": "Ga10 1.84, Ga18 1.94, Ga19 1.94", "N113": "H114 1.01, H116 1.01, H115 1.04, Ga2 2.06", "H114": "N113 1.01", "H115": "N113 1.04"}, "bader_charges_e": {"Ga2": 1.66, "N14": -1.6, "N113": -1.17, "H114": 0.4, "H115": 0.47, "sum over the atoms from the gas": 0.11}, "gap_eV": {"r²SCAN+rVV10": 2.23, "HSE06-D3(BJ)": 3.06}, "dipole_e_Å": 0.69}, {"state": "the path's start", "is": "a minimum", "energy_eV": -1.44, "lengths_Å": {"N113–Ga2": 2.08, "H114–N6": 3.29, "N113–H114": 1.01}}, {"state": "the saddle", "is": "a saddle", "energy_eV": -0.8, "lengths_Å": {"N113–Ga2": 1.98, "H114–N6": 1.4, "N113–H114": 1.27}, "angles_deg": {"H114–N113–Ga2": 72, "N113–H114–N6": 138}, "imaginary_wavenumber_per_cm": 1356, "stiff_vibrations_per_cm": [1516, 1527, 1724, 3491, 3589], "bonded_neighbours_Å": {"Ga2": "N22 1.95, N23 1.95, N6 1.96, N113 1.98", "N6": "Ga27 1.91, Ga26 1.91, Ga2 1.96", "N113": "H115 1.01, H116 1.01, H114 1.27, Ga2 1.98", "H114": "N113 1.27"}, "bader_charges_e": {"Ga2": 1.67, "N6": -1.62, "N113": -1.25, "H114": 0.49, "sum over the atoms from the gas": 0.01}, "gap_eV": {"r²SCAN+rVV10": 2.39, "HSE06-D3(BJ)": 3.2}, "dipole_e_Å": 0.5}, {"state": "the path's end", "is": "a minimum", "energy_eV": -1.94, "lengths_Å": {"N113–Ga2": 1.86, "H114–N6": 1.02, "N113–H114": 2.73}, "stiff_vibrations_per_cm": [1576, 3416, 3487, 3562], "bonded_neighbours_Å": {"Ga2": "N113 1.86, N23 1.99, N22 1.99, N6 2.01", "N6": "H114 1.02, Ga26 1.96, Ga27 1.96, Ga2 2.01", "N113": "H116 1.01, H115 1.01, Ga2 1.86", "H114": "N6 1.02"}, "bader_charges_e": {"Ga2": 1.69, "N6": -1.48, "N113": -1.27, "H114": 0.37, "sum over the atoms from the gas": -0.2}, "gap_eV": {"r²SCAN+rVV10": 2.31, "HSE06-D3(BJ)": 3.17}, "dipole_e_Å": 0.16}]}, "structures": {"about": "Positions in Å of the reacting groups and the atoms that hold them, with the vacuum along +z. The slab is periodic in its plane, so two bonded atoms may be printed a cell apart. The minima and saddles are r²SCAN+rVV10's.", "the path's start": "Ga2 4.91 2.76 13.68; N6 4.91 4.61 13.75; N22 3.27 1.96 12.93; N23 6.55 1.96 12.93; Ga26 3.30 5.27 13.00; Ga27 6.52 5.27 13.00; N113 4.91 1.86 15.56; H114 4.90 2.54 16.31; H115 5.72 1.25 15.65; H116 4.10 1.25 15.65", "the saddle": "Ga2 4.91 2.69 13.68; N6 4.91 4.64 13.73; N22 3.27 1.95 12.93; N23 6.55 1.95 12.93; Ga26 3.28 5.29 12.98; Ga27 6.54 5.29 12.98; N113 4.91 3.03 15.63; H114 4.91 4.15 15.05; H115 5.73 2.80 16.17; H116 4.09 2.80 16.18", "the path's end": "Ga2 4.91 2.61 13.86; N6 4.91 4.61 13.71; N22 3.27 1.97 12.93; N23 6.54 1.97 12.93; Ga26 3.23 5.29 12.94; Ga27 6.58 5.29 12.94; N113 4.91 2.28 15.69; H114 4.91 4.83 14.71; H115 5.72 1.74 15.99; H116 4.11 1.74 16.00"}, "run_times": ["relaxations with the learned potential PET-MAD and D3(BJ) (112 atoms): 35 s on 8 vCPUs (AMD EPYC).", "search for the step's paths with the learned potential PET-MAD and D3(BJ) (116 atoms): 2,969 s on 16 vCPUs (AMD EPYC).", "r²SCAN+rVV10 relaxation in our DFT code, with the learned potential PET-MAD choosing the steps, 5 runs (112 to 116 atoms): 66 to 306 s each on 16 vCPUs (AMD EPYC, Intel Xeon).", "r²SCAN+rVV10 single point in our DFT code, with a search for lower electronic states, 8 runs (112 to 116 atoms): 110 to 507 s each on 16 vCPUs (AMD EPYC, Intel Xeon).", "r²SCAN+rVV10 relaxation of a molecule in our DFT code, with the learned potential PET-MAD choosing the steps (4 atoms): 12 s on 8 vCPUs (AMD EPYC).", "r²SCAN+rVV10 single point of a molecule in our DFT code, with a search for lower electronic states (4 atoms): 13 s on 8 vCPUs (AMD EPYC).", "r²SCAN+rVV10 search for saddles and their ends in our DFT code, with the learned potential PET-MAD choosing the steps (116 atoms): 1,117 s on 16 vCPUs (Intel Xeon).", "search for the lowest product with the learned potential PET-MAD and D3(BJ) (116 atoms): 455 s on 16 vCPUs (AMD EPYC).", "rev-vdW-DF2 single point in our DFT code, with a search for lower electronic states, 2 runs (112 to 116 atoms): 99 to 133 s each on 16 vCPUs (AMD EPYC, Intel Xeon).", "RPBE single point in our DFT code, with a search for lower electronic states, 2 runs (112 to 116 atoms): 66 to 193 s each on 16 vCPUs (AMD EPYC).", "HSE06-D3(BJ) single point in our DFT code, with a search for lower electronic states (116 atoms): 24 s on one H100.", "ωB97M-V single point in our DFT code, with a search for lower electronic states (116 atoms): 57 s on one H100.", "rev-vdW-DF2 single point of a molecule in our DFT code, with a search for lower electronic states (4 atoms): 10 s on 8 vCPUs (AMD EPYC).", "RPBE single point of a molecule in our DFT code, with a search for lower electronic states (4 atoms): 6 s on 8 vCPUs (AMD EPYC).", "HSE06-D3(BJ) single point of a molecule in our DFT code, with a search for lower electronic states (4 atoms): 11 s on 8 vCPUs (AMD EPYC).", "ωB97M-V single point of a molecule in our DFT code, with a search for lower electronic states (4 atoms): 32 s on 8 vCPUs (AMD EPYC).", "HSE06-D3(BJ) single point in our DFT code, with a search for lower electronic states (112 atoms): 588 s on 16 vCPUs (AMD EPYC).", "ωB97M-V single point in our DFT code, with a search for lower electronic states (112 atoms): 2,755 s on 16 vCPUs (AMD EPYC).", "rev-vdW-DF2 single points on 3 structures in our DFT code, with a search for lower electronic states (116 atoms): 291 s on 16 vCPUs (Intel Xeon).", "RPBE single points on 3 structures in our DFT code, with a search for lower electronic states (116 atoms): 261 s on 16 vCPUs (Intel Xeon).", "HSE06-D3(BJ) single points on 3 structures in our DFT code, with a search for lower electronic states (116 atoms): 2,319 s on 16 vCPUs (AMD EPYC).", "ωB97M-V single points on 3 structures in our DFT code, with a search for lower electronic states (116 atoms): 17,847 s on 16 vCPUs (Intel Xeon).", "r²SCAN+rVV10 force constants by finite differences in our DFT code, 4 runs (112 to 116 atoms): 644 to 2,114 s each on 16 vCPUs (AMD EPYC, Intel Xeon).", "r²SCAN+rVV10 force constants by finite differences in our DFT code (4 atoms): 40 s on 8 vCPUs (AMD EPYC)."]}